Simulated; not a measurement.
{"formula": "CaMgCu2Ge2", "space_group": "P-3m1", "property": "optical response and colour of a metal", "method": {"name": "r²SCAN", "program": "dft", "known_error": "In our tests on 21 metals, its reflectance near 633 nm missed the measured one by 4 percentage points in the median, but by 19 to 28 in copper, TiN and AuAl₂, and in an earlier test by 38 in VN."}, "notes": ["The spectrum is that of independent particles, without local fields or spin–orbit coupling. The free electrons' damping isn't calculated, but taken as 0.1 eV. The transitions between bands are smeared by 0.1 eV, and their lifetimes, which would smooth peaks and dips, are left out.", "A reflectance is a flat surface's at normal incidence, and the colour is that of its mirror reflection in daylight. They and ε are means over polarisations. The film is free-standing and has that mean ε, and the sunlight is AM1.5G. The sphere is far smaller than the wavelength, and a value for a range is a mean over photon energy. The dip is the lowest clear local minimum from 390 to 750 nm, and its place is only rough.", "r²SCAN puts the filled d bands of Cu too high, so any transitions from them begin too low, in a true metal by some tenths of an eV.", "The lowest plasmon is taken as the first energy at which ε₁ rises through zero with an ε₂ under 2, or under 5 if that zero is sharp. The strongest peak of energy loss can lie far higher. Over 8 eV ε₁ often grazes zero, so the plasmon can be many eV wide, and another zero could have counted. Its energy hasn't been tested against measurement."], "structure": {"cell": {"a": 4.204, "c": 6.938}, "sites": [["Ca", "1a", 0, 0, 0], ["Mg", "1b", 0, 0, 0.5], ["Cu", "2d", "1/3", "2/3", 0.3177], ["Ge", "2d", "1/3", "2/3", 0.7212]], "relaxed_in": "r²SCAN", "starting_structure": "a calculated one from the Alexandria database"}, "values": {"unscreened_plasma_energy_of_free_electrons_eV": 4.8, "least_unscreened_plasma_energy_over_polarisations_eV": 4.4, "polarisation_of_plasmon_and_onset": "across c", "lowest_plasmon_eV": 14.59, "interband_onset_eV": null, "reflectance_percent": {"450 nm": 42, "550 nm": 36, "633 nm": 34, "650 nm": 39}, "permittivity_at_633_nm": {"ε1": 0.19, "ε2": 6.6}, "dip_in_reflectance": {"wavelength_nm": 610, "reflectance_percent": 32}, "interband_ε2": {"0.5 eV": 36, "0.75 eV": 25, "1 eV": 18, "1.25 eV": 15, "1.5 eV": 14, "2 eV": 6.2, "3 eV": 16, "5 eV": 8.0}, "colour_CIELAB": {"L*": 66, "a*": -1, "b*": -7, "C*": 7}, "sunlight_absorbed_by_an_opaque_piece_percent": 47, "daylight_through_a_10_nm_film_percent": 44, "width_of_hyperbolic_range_eV": 0.0, "absorption_of_a_small_sphere_in_water_um2_per_um3": {"400 to 700 nm": 16, "700 to 1350 nm": 8.9}, "mean_interband_ε2_from_800_to_2500_nm": 20}, "ground_state": {"method": "r²SCAN", "program": "dft", "energy_above_hull_meV_per_atom": 37, "magnetic_order": "none"}, "notes_on_the_results": {"notes": ["The free electrons' plasma energy is 4.80 eV (5.0 across c and 4.4 along c). The plasmon is given for light polarised across c, where the crystal conducts best. That polarisation's ε₁ first rises through zero at 1.90 eV, but with an ε₂ of 5.6 that is too damped to count as a plasmon. The lowest zero that is sharp, or has little loss, is the plasmon at 14.59 eV.", "Up to 8 eV, the mean ε₂ of the transitions between bands has a local peak of 16 at 3.1 eV. For light polarised across c, the ε₂ of the transitions between bands is already over 1 at 0.3 eV, the lowest energy that is looked at, so no onset is given. A clear window, in which it stays under 1 just above the plasmon, is looked for only where the plasmon lies under 5 eV.", "At 633 nm, by axis, ε is 2.1 + 5.2i across c and −3.5 + 9.4i along c. Depending on the polarisation, it reflects 26% across c and 51% along c, a contrast of 25 points.", "Between 0.5 and 5 eV, a small sphere of it in water absorbs with its most prominent peak at 1.86 eV, where its cross-section for each volume is 25 μm² per μm³ and ε is −1.1 + 6.0i for the polarisation that absorbs most. By 5 eV that cross-section has risen further, to 64. The sphere's plasmon needs ε₁ near −3.5 and a small ε₂.", "From 3.21 eV to 4.11 eV, ε₁ is negative for one polarisation and positive for another, and that is the widest of several such stretches. But to count as hyperbolic it has to be larger in size than ε₂ in both, and no such range is 0.05 eV wide. Within that stretch it comes nearest at 3.98 eV, where ε is −2.2 + 12i across c and 2.4 + 12i along c."]}, "run_times": {"this_property": ["r²SCAN single point with independent-particle optics (6 atoms, 700 k-points, 81 bands, k·p interpolation between the k-points): 52 s on 4 vCPUs (AMD EPYC)."]}}